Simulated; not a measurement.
{"formula": "Ca2LaAu3", "space_group": "P4/mmm", "property": "optical response and colour of a metal", "method": {"name": "r²SCAN", "program": "dft", "known_error": "In our tests on 21 metals, its reflectance near 633 nm missed the measured one by 4 percentage points in the median, but by 19 to 28 in copper, TiN and AuAl₂, and in an earlier test by 38 in VN."}, "notes": ["The spectrum is that of independent particles, without local fields or spin–orbit coupling. The free electrons' damping isn't calculated, but taken as 0.1 eV. The transitions between bands are smeared by 0.1 eV, and their lifetimes, which would smooth peaks and dips, are left out.", "A reflectance is a flat surface's at normal incidence, and the colour is that of its mirror reflection in daylight. They and ε are means over polarisations. The film is free-standing and has that mean ε, and the sunlight is AM1.5G. The sphere is far smaller than the wavelength, and a value for a range is a mean over photon energy. The dip is the lowest clear local minimum from 390 to 750 nm, and its place is only rough.", "r²SCAN puts the filled d bands of Au too high, so any transitions from them begin too low, in a true metal by some tenths of an eV. r²SCAN misplaces the f levels of La, so the transitions from or to them are unreliable.", "The lowest plasmon is taken as the first energy at which ε₁ rises through zero with an ε₂ under 2, or under 5 if that zero is sharp. The strongest peak of energy loss can lie far higher. Over 8 eV ε₁ often grazes zero, so the plasmon can be many eV wide, and another zero could have counted. Its energy hasn't been tested against measurement."], "caution": "The crystal's structure or ground state is in some doubt; see the notes after the results.", "structure": {"cell": {"a": 3.667, "c": 11.009}, "sites": [["Ca", "2g", 0, 0, 0.3391], ["La", "1a", 0, 0, 0], ["Au", "1d", 0.5, 0.5, 0.5], ["Au", "2h", 0.5, 0.5, 0.1711]], "relaxed_in": "r²SCAN", "starting_structure": "a calculated one from the Alexandria database"}, "values": {"unscreened_plasma_energy_of_free_electrons_eV": 5.0, "least_unscreened_plasma_energy_over_polarisations_eV": 4.44, "polarisation_of_plasmon_and_onset": "across c", "lowest_plasmon_eV": 10.78, "interband_onset_eV": null, "reflectance_percent": {"450 nm": 27, "550 nm": 59, "633 nm": 70, "650 nm": 70}, "permittivity_at_633_nm": {"ε1": -8.7, "ε2": 6.7}, "dip_in_reflectance": {"wavelength_nm": 450, "reflectance_percent": 27}, "interband_ε2": {"0.5 eV": 67, "0.75 eV": 45, "1 eV": 23, "1.25 eV": 15, "1.5 eV": 11, "2 eV": 6.0, "3 eV": 5.9, "5 eV": 6.5}, "plasmonic_quality_−ε1/ε2_at_633_nm": 1.3, "colour_CIELAB": {"L*": 82, "a*": -1, "b*": 33, "C*": 33}, "sunlight_absorbed_by_an_opaque_piece_percent": 33, "daylight_through_a_10_nm_film_percent": 56, "width_of_hyperbolic_range_eV": 0.0, "absorption_of_a_small_sphere_in_water_um2_per_um3": {"400 to 700 nm": 38, "700 to 1350 nm": 4.9}, "mean_interband_ε2_from_800_to_2500_nm": 29}, "ground_state": {"method": "r²SCAN", "program": "dft", "energy_above_hull_meV_per_atom": 45, "magnetic_order": "none"}, "notes_on_the_results": {"notes": ["The free electrons' plasma energy is 5.00 eV (5.3 across c and 4.4 along c). The plasmon is given for light polarised across c, where the crystal conducts best. That polarisation's ε₁ first rises through zero at 2.74 eV, but with an ε₂ of 4.6 that is too damped to count as a plasmon. With such a loss a zero counts only if its width is under a fifth of its energy, and this one's width is 1.44 eV. The lowest zero that is sharp, or has little loss, is the plasmon at 10.78 eV. By axis, the lowest plasmons are: none under 8 eV (a zero at 2.74 eV is too damped) across c and 2.67 eV along c.", "Up to 8 eV, the mean ε₂ of the transitions between bands has local peaks of 6.5 at 3.3 eV and 6.5 at 4.9 eV. For light polarised across c, the ε₂ of the transitions between bands is already over 1 at 0.3 eV, the lowest energy that is looked at, so no onset is given. A clear window, in which it stays under 1 just above the plasmon, is looked for only where the plasmon lies under 5 eV.", "At 633 nm, depending on the polarisation, it reflects 69% across c and 72% along c, a contrast of 3 points.", "Between 0.5 and 5 eV, a small sphere of it in water absorbs with its most prominent peak at 2.49 eV, where its cross-section for each volume is 67 μm² per μm³ and ε is −2.7 + 3.2i. The sphere's plasmon needs ε₁ near −3.5 and a small ε₂.", "From 5.98 eV to 6.49 eV, ε₁ is negative for one polarisation and positive for another, and that is the widest of several such stretches. But to count as hyperbolic it has to be larger in size than ε₂ in both, and no such range is 0.05 eV wide. Within that stretch it comes nearest at 6.32 eV, where ε is −0.58 + 4.7i across c and 0.57 + 4.8i along c.", "The remaining notes are on the crystal's structure and ground state.", "Another structure of this formula, one from Alexandria in space group Cmmm, lies 7 meV per atom below the crystal."]}, "run_times": {"this_property": ["r²SCAN single point with independent-particle optics (6 atoms, 392 k-points, 111 bands, k·p interpolation between the k-points): 2.1 min on 4 vCPUs (Intel Xeon)."]}}